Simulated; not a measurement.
{"formula": "YBi2S4Cl", "space_group": "C2/m", "property": "spin–orbit splittings at the band edges", "method": {"name": "r²SCAN with spin–orbit coupling", "program": "dft", "known_error": "In our tests on 11 semiconductors with no atom heavier than tellurium, r²SCAN's split-off energies were typically 5% under the measured ones (in Carrier and Wei, arXiv:cond-mat/0403409), while its gaps are usually too narrow, and its spin splittings have had only one test against measurement (Sakano et al., arXiv:1205.3005)."}, "notes": ["The bands, and so the gap, were made self-consistent with spin–orbit coupling, with no atom moved.", "The crystal has an inversion, which with time reversal keeps every level twofold, so no band's spins are split.", "Coordinates of k are in the reciprocal axes of the conventional cell.", "The remaining notes are on the crystal's structure and ground state.", "Without spin–orbit coupling, the gap in r²SCAN+rVV10 of a compound of Pb, Bi or Po can be far wider than the real one, as it is in PbTe and Bi₂Te₃.", "With spin–orbit coupling a gap in r²SCAN+rVV10 is usually too narrow, so it needn't be nearer the real one than the gap without."], "structure": {"cell": {"a": 12.701, "b": 3.965, "c": 8.414, "beta": 114.09}, "sites": [["Y", "2a", 0, 0, 0], ["Bi", "4i", 0.2065, 0, 0.7189], ["S", "4i", 0.1669, 0, 0.3282], ["S", "4i", 0.3713, 0, 0.0549], ["Cl", "2d", 0, 0.5, 0.5]], "relaxed_in": "r²SCAN+rVV10", "starting_structure": "a calculated one from the Open Quantum Materials Database"}, "values": {"r²SCAN_gap_without_the_coupling_eV": 2.03, "r²SCAN_gap_with_the_coupling_eV": 1.56, "valence_top_at": "Γ", "conduction_bottom_at": "zone-boundary point k = (1, 0, 0)", "valence_spin_splitting_meV": 0, "valence_spin_splitting_coefficient_α_eV_Å": 0, "conduction_spin_splitting_meV": 0, "conduction_spin_splitting_coefficient_α_eV_Å": 0}, "ground_state": {"method": "r²SCAN+rVV10", "program": "dft", "energy_above_hull_meV_per_atom": 43, "magnetic_order": "none"}, "notes_on_the_results": {"notes": ["Without the coupling, neither edge is a threefold level that lies clear of the other bands, so no split-off energy is given."]}, "run_times": {"this_property": ["r²SCAN single point, 2 runs (8 atoms): 9 s (60 k-points) and 17 s (225 k-points) on 4 vCPUs (Intel Xeon).", "r²SCAN single point with band energies, 2 runs (8 atoms, 60 k-points): 10 s (bands at 10 k-points) and 18 s (bands at 87 k-points) on 4 vCPUs (Intel Xeon).", "r²SCAN+SOC single point with band energies (8 atoms, 60 k-points, with a search for the band edges over many further k-points): 11 s on 16 vCPUs (Intel Xeon).", "Together these used 6.5 vCPU-minutes."]}}